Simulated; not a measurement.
{"formula": "Sr4Pt2Ag", "space_group": "R-3m", "property": "relaxed structure and formation energy", "method": {"name": "r²SCAN", "program": "our DFT code", "known_error": "On alloys and other crystals with few anions or none in our tests, it missed measured formation enthalpies by 0.05 eV per atom and volumes by 1.5% on average. Its competing phases and elements may have used any of our builds. Put on one zero, their energies agreed within 0.13 meV per atom in nine of ten, but about one magnetic run in fifty ended in another state."}, "notes": ["The values with spin–orbit coupling rest on a further run, with no atom moved. All the others leave it out. In our tests on six compounds, our DFT code and VASP differed by 0.01 eV per atom on average in the coupling's effect on the formation energy.", "The hull is built from a list of measured and predicted phases of these elements, in the same method. Most of those were relaxed by a learned potential and then loosely by DFT, which in a few left the potential's cell as it was.", "In our tests the cohesive energies of 22 transition metals missed by 0.4 eV per atom on average, and a compound carries its elements' errors in proportion.", "The states at the Fermi level are averaged over about 0.1 eV.", "A label such as Sr1 counts that element's sites, in the structure's order.", "The formation energy is relative to fcc Sr (ferromagnetic in r²SCAN, unlike the real metal; the moments lower that metal by about 8 meV per Sr atom), fcc Pt and fcc Ag.", "Our list of phases has no other structure of this formula, so none was compared."], "structure": {"cell": {"a": 5.256, "c": 25.656}, "sites": [["Sr", "6c", 0, 0, 0.1269], ["Sr", "6c", 0, 0, 0.3776], ["Pt", "6c", 0, 0, 0.2506], ["Ag", "3a", 0, 0, 0]], "relaxed_in": "r²SCAN", "before_relaxation": {"source": "a guess, made by putting other elements into a known structure and scaling its cell", "space_group": "R-3m", "cell": {"a": 5.344, "c": 25.251}, "sites": [["Sr", "6c", 0, 0, 0.1306], ["Sr", "6c", 0, 0, 0.3857], ["Pt", "6c", 0, 0, 0.2549], ["Ag", "3a", 0, 0, 0]]}}, "values": {"formation_energy_eV_per_atom": -0.606, "energy_above_hull_meV_per_atom": 54, "cohesive_energy_eV_per_atom": 3.66, "band_gap_eV": 0.0, "states_at_fermi_level_per_eV_per_atom": 0.6, "unenhanced_sommerfeld_coefficient_mJ_per_K2_per_mol_of_atoms": 1.41, "density_g_per_cm3": 6.89, "volume_Å3_per_atom": 29.22, "magnetic_order": "none", "formation_energy_with_spin_orbit_eV_per_atom": -0.572, "band_gap_with_spin_orbit_eV": 0.0, "states_at_fermi_level_with_spin_orbit_per_eV_per_atom": 0.56, "dimensions_of_bonding": 3, "is_polar": false, "nearest_neighbours_Å": {"Sr–Pt": 3.18, "Sr–Ag": 3.24}, "neighbours": {"Sr1": "4 Pt (1 at 3.18 and 3 at 3.24 Å), 1 Ag at 3.25 Å and 6 Sr (3 at 3.66 and 3 at 3.70 Å)", "Sr2": "4 Pt (3 at 3.19 and 1 at 3.26 Å), 3 Ag at 3.24 Å and 6 Sr (3 at 3.70 and 3 at 3.79 Å)", "Pt": "8 Sr at 3.18 to 3.26 Å and 3 Ag at 3.70 Å", "Ag": "8 Sr (6 at 3.24 and 2 at 3.25 Å) and 6 Pt at 3.70 Å"}, "lowest_mixture_of_other_formulas": [{"formula": "Sr3Pt2", "space_group": "R-3", "share_of_atoms": 0.714, "formation_energy_eV_per_atom": -0.808, "structure_is_from": "the Materials Project"}, {"formula": "SrAg", "space_group": "Pnma", "share_of_atoms": 0.286, "formation_energy_eV_per_atom": -0.289, "structure_is_from": "the Materials Project"}], "energy_above_that_mixture_meV_per_atom": 54}, "notes_on_the_results": {"notes": ["DFT reaches this structure both by itself and after a learned potential has taken the relaxation's first steps. No distortion of lower symmetry was looked for, except any that an order of spins or orbitals brings, so the crystal may be unstable against one.", "No lower state came from starting with parallel spins."]}, "run_times": {"relaxation_and_ground_state": ["The learned potential PET-MAD, first guess at the structure, which DFT may not use (7 atoms): 9 s on 4 vCPUs (Intel Xeon).", "Our DFT code, r²SCAN single point, 6 runs (7 atoms): from 10 s (49 k-points, spin-polarised) to 25 s (196 k-points, spin-polarised, light settings) on 4 vCPUs (Intel Xeon), summing to 99 s.", "Our DFT code, r²SCAN relaxation, 2 runs (7 atoms): 19 s (108 k-points, 5 steps) and 21 s (196 k-points, 4 steps) on 4 vCPUs (Intel Xeon).", "Our DFT code, r²SCAN single point with band energies (7 atoms, 256 k-points, bands at 150 k-points): 3 s on 16 vCPUs (AMD EPYC).", "Our DFT code, r²SCAN single point with density of states (7 atoms, 108 k-points, 864-point k-mesh for the density of states): 23 s on 4 vCPUs (Intel Xeon).", "Our DFT code, r²SCAN+SOC single point with density of states (7 atoms, 108 k-points, 864-point k-mesh for the density of states): 11 s on 16 vCPUs (AMD EPYC).", "Together these used 15 vCPU-minutes."]}}